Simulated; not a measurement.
{"formula": "Sc3Hf2ZrN6", "space_group": "C2/m", "property": "Bader charges", "method": {"name": "r²SCAN, with Bader's analysis of the density", "program": "our DFT code", "known_error": "In our tests on over 100 crystals, our DFT code's and VASP's mean charges of an element differed by 0.01 e in the median, and by about 0.3 e at most, in perchlorates, where our DFT code's match a calculation with all the electrons."}, "notes": ["A Bader charge is not an oxidation state: in a salt it's usually smaller, and in an alloy it also counts how the atoms share the space.", "Our own script averages the atoms' charges, and gives any maximum of the density on a bond between two like atoms of a non-metal or metalloid to those atoms.", "Electrons between the atoms, as in an electride, count as an atom's unless the density has a maximum there.", "The values leave out spin–orbit coupling."], "values": {"mean_charges_e": {"Sc": 1.78, "Hf": 2.17, "Zr": 2.05, "N": -1.96}, "mean_basin_volumes_Å3": {"Sc": 8.9, "Hf": 10.8, "Zr": 11.2, "N": 13.2}}, "structure": {"cell": {"a": 5.537, "b": 9.59, "c": 5.536, "beta": 109.46}, "sites": [["Sc", "2a", 0, 0, 0], ["Sc", "4g", 0, 0.3334, 0], ["Hf", "4h", 0, 0.167, 0.5], ["Zr", "2d", 0, 0.5, 0.5], ["N", "4i", 0.2448, 0, 0.747], ["N", "8j", 0.249, 0.1688, 0.2534]], "relaxed_in": "r²SCAN", "starting_structure": "a calculated one from the Alexandria database"}, "ground_state": {"method": "r²SCAN", "program": "our DFT code", "energy_above_hull_meV_per_atom": 9, "magnetic_order": "none"}, "run_times": {"this_property": ["Our DFT code, r²SCAN single point with Bader charges (12 atoms, 9×9×9 k-mesh): 13 s on 16 vCPUs (AMD EPYC)."]}}